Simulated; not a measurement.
{"formula": "Rb2PaF7", "space_group": "C2/c", "property": "surface energy and band edges", "of": {"face": "(0 0 1)", "termination": "F, with F at 0.45 Å and Rb at 0.67 Å beneath it as cut"}, "method": {"name": "r²SCAN on a slab, with HSE06 for the band edges that are marked so", "program": "dft", "known_error": "In our tests on ten faces, ionisation energies were on average 0.4 eV off in HSE06 and 0.8 in r²SCAN, and up to 1.1 and 1.7 too low (MgO), and seven faces' affinities 0.3 and 0.4 eV off on average, and up to 0.9 and 1.2; the surface energy is untested."}, "notes": ["The cut parts a slightly buckled plane of atoms, and a face that ends in the whole plane can have very different values.", "The cut breaks 16.3 Rb–F (2.80 to 2.97 Å) and 4.1 Pa–F (2.53 Å) bonds per nm², for the two new faces together.", "The slab is bare and stoichiometric. A learned potential (PET-OMat) chose its cut and starting positions, from which r²SCAN relaxed it, with its middle held. A reconstruction may have been missed.", "The remaining notes are on the crystal's structure and ground state.", "Few compounds of Pa have been made, so a missing competing phase is likelier than usual.", "Where empty 5f levels set the gap, that in r²SCAN can be far narrower than a hybrid functional's, and we haven't tested it against measurement.", "With spin–orbit coupling a gap in r²SCAN is usually too narrow, so it needn't be nearer the real one than the gap without."], "structure": {"cell": {"a": 14.114, "b": 6.972, "c": 8.208, "beta": 124.75}, "sites": [["Rb", "8f", 0.1723, 0.0093, 0.112], ["Pa", "4e", 0, 0.4733, 0.25], ["F", "4e", 0, 0.1563, 0.25], ["F", "8f", 0.073, 0.3712, 0.0798], ["F", "8f", 0.1102, 0.2864, 0.7911], ["F", "8f", 0.1713, 0.3821, 0.4872]], "relaxed_in": "r²SCAN", "starting_structure": "a measured one from the Crystallography Open Database", "slab": {"atoms": 60, "thickness_A": 20.2, "surface_cell": {"a": 6.97, "b": 7.87, "gamma": 116.3}}}, "values": {"surface_energy_J_per_m2": 0.26, "ionisation_energy_eV": 8.52, "electron_affinity_eV": 3.84, "ionisation_energy_hse06_eV": 9.63, "electron_affinity_hse06_eV": 3.23, "gap_at_face_eV": 4.68, "tensile_surface_stress_averaged_over_directions_N_per_m": 0.5, "outer_atoms_move_out_from_slab_middle_A": {"F": 0.14}}, "ground_state": {"method": "r²SCAN", "program": "dft", "energy_above_hull_meV_per_atom": 0, "magnetic_order": "none"}, "notes_on_the_results": {"notes": ["The values leave out spin–orbit coupling, which takes the crystal's gap from 4.68 to 4.33 eV, and can move both band edges."]}, "run_times": {"this_property": ["The learned potential PET-OMat, first guess at the structure, which DFT may not use (20 atoms): 8 s on 4 vCPUs (AMD EPYC).", "The learned potential PET-OMat, screening and relaxations of candidate slabs, 4 runs: from 91 s (at most 128 atoms, 1 face) to 14 min (at most 128 atoms, 14 faces) on 16 vCPUs (AMD EPYC), summing to 24 min.", "r²SCAN relaxation in a fixed cell, 6 runs (cell with vacuum): from 26 s (40 atoms, 9 k-points, 8 steps) to 83 s (100 atoms, 6 k-points, 6 steps) on 16 vCPUs (AMD EPYC), summing to 4.5 min.", "r²SCAN single point, 7 runs (cell with vacuum): from 15 s (40 atoms, 9 k-points) to 40 s (100 atoms, 6 k-points) on 16 vCPUs (AMD EPYC), summing to 2.7 min.", "r²SCAN single point, 5 runs: from 16 s (20 atoms, 36 k-points) to 38 s (40 atoms, 4 k-points, cell with vacuum) on 4 vCPUs (AMD EPYC), summing to 2.1 min.", "r²SCAN single point with band energies, 3 runs (cell with vacuum): from 39 s (60 atoms, 9 k-points, bands at 20 k-points) to 80 s (100 atoms, 6 k-points, bands at 14 k-points) on 16 vCPUs (AMD EPYC), summing to 2.7 min.", "r²SCAN single point with band energies, 2 runs (20 atoms, bands at 1 k-point): 10 s (16 k-points) and 11 s (3×3×3 k-mesh) on 4 vCPUs (AMD EPYC).", "HSE06 single point with band energies (20 atoms, 16 k-points, bands at 4 k-points): 85 s on 16 vCPUs (AMD EPYC).", "HSE06 single point, 3 runs (4 k-points, cell with vacuum): from 7.4 min (40 atoms) to 2.4 h (60 atoms) on 16 vCPUs (AMD EPYC), summing to 2.7 h.", "Together these used 52 vCPU-hours.", "These runs were for 3 cuts of its faces together."]}}